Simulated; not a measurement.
{"formula": "Fe4Pt5", "space_group": "I4/mmm", "property": "magnetic ground state among collinear orders", "method": {"name": "r²SCAN", "program": "dft", "known_error": "On metals of V to Ni other than oxides and halides in our tests, it told rightly whether a magnet has a net moment or is an antiferromagnet in 82 of 96, made strong magnets' net moments 14% too large on average, and gave moments to 13 of 22 that have no magnetic order. Its competing phases and elements may have used one too. Put on one zero, their energies agreed within 0.13 meV per atom in nine of ten, but about one magnetic run in fifty ended in another state."}, "notes": ["The moments are spins alone, and a site's is that within a sphere whose radius is about 0.4 of its atom's shortest bond.", "A label such as Pt1 counts that element's sites, in the structure's order.", "The values with spin–orbit coupling rest on a further run, with no atom moved and the spins started along c. All the others leave it out.", "Moments that are too large can reverse the polarisation's sign, as they do in iron.", "r²SCAN puts the magnetic metals Cr, Fe and Co too low in energy beside many of their compounds, so one that has been made can seem unstable, most of all where that element is among its competing phases.", "In our tests r²SCAN made most magnetic metals' net moments too large, a few by over half. A weak moment can be several times too large, and even a large one may not be real."], "caution": "Some of these results are doubtful; see the notes after them.", "values": {"magnetic_order": "ferromagnetic", "kind_of_order_is_decided_in_this_method": false, "net_moment_μB_per_formula_unit": 14.94, "magnetisation_T": 1.36, "site_moments_μB": {"Fe": 3.34, "Pt1": 0.4, "Pt2": 0.41}, "spin_polarisation_at_fermi_level_percent": -52, "with_spin_orbit": {"sizes_of_spin_moments_μB": {"Fe": 3.32, "Pt": 0.41}, "net_spin_moment_μB_per_formula_unit": 14.85}, "without_it_on_the_same_k_points": {"sizes_of_spin_moments_μB": {"Fe": 3.33, "Pt": 0.42}, "net_spin_moment_μB_per_formula_unit": 14.99}, "list_of_orders": [{"order": "parallel spins", "energy_meV_per_magnetic_atom": 0}, {"order": "spins opposed in none of the Fe–Fe pairs at 2.65 Å, none at 2.73 Å and half at 3.80 Å", "energy_meV_per_magnetic_atom": 5.5}, {"order": "spins opposed in none of the Fe–Fe pairs at 2.65 Å, none at 2.73 Å and all at 3.80 Å", "energy_meV_per_magnetic_atom": 36}, {"order": "spins opposed in none of the Fe–Fe pairs at 2.65 Å, half at 2.73 Å and none at 3.80 Å", "energy_meV_per_magnetic_atom": 68}, {"order": "spins opposed in all of the Fe–Fe pairs at 2.65 Å, half at 2.73 Å and all at 3.80 Å", "energy_meV_per_magnetic_atom": 135}]}, "structure": {"cell": {"a": 8.023, "c": 3.973}, "sites": [["Fe", "8i", 0.3349, 0, 0], ["Pt", "2a", 0, 0, 0], ["Pt", "8h", 0.3295, 0.3295, 0]], "relaxed_in": "r²SCAN", "starting_structure": "a calculated one from the Alexandria database"}, "ground_state": {"method": "r²SCAN", "program": "dft", "energy_above_hull_meV_per_atom": 82}, "notes_on_the_results": {"notes": ["By their coarse meshes of k-points, the list's energies can be several meV off.", "The polarisation is averaged over about 0.1 eV, and is negative since it favours the minority spin.", "The magnetic order is undecided, since the lowest states are too close to rank with confidence. One of them has opposed spins and no net moment, and the values are for another.", "This is the lowest state found from 15 collinear starts. The list's distances and energies, per Fe, are from rougher runs with fewer k-points, on the structure relaxed from parallel spins. With the two compared states relaxed and with the full k-points, the best other state lies 1.5 meV per Fe higher. The list leaves out further states, from +70 up."]}}